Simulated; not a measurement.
{"reaction": "[Sn(OH)₆]²⁻ + HF ⇌ [SnF(OH)₅]²⁻ + H₂O", "what": "Exchange of hydroxide, oxide or water for HF, to give Sn(IV) with 1 × fluoride, at a net charge of −2", "ligand": {"name": "fluoride", "as_a_neutral_molecule": "HF", "SMILES_without_its_movable_protons,_and_with_its_donors_numbered": "[F-:1]"}, "about": "An equilibrium in water at 25 °C and infinite dilution, of the sort that decides what wet etches, cleans and polishes dissolve and keep in solution. A complex here has one central atom, and is given in its lowest form found, with whatever number of bound waters that has. Ions and ligands are crossed to fill series, so many of these species would really precipitate, polymerise or react further, or form too slowly to be seen, and none of that is considered.", "series": ["Exchange of hydroxide, oxide or water for HF, to give M(IV) with 1 × fluoride, at a net charge of −2", "Exchange of hydroxide, oxide or water for L, with a charge of 0, to give Sn(IV) with 1 × L, at a net charge of −2", "Exchange of hydroxide, oxide or water for HF, to give Sn(IV) with n × fluoride, at a net charge of −2", "Exchange of hydroxide, oxide or water for HF, to give Sn(IV) with 1 × fluoride, at a net charge of q"], "method": {"solvent": "There are two models of the water, both inside a continuum. The fuller one gives each solute 12 explicit outer waters, beyond any that are bound to its centre. The other has no outer waters. The continuum has no hydrogen bonds, and hydrates small or highly charged ions too weakly, so without outer waters a reaction that neutralises charge is often too favourable by many powers of ten.", "structures": "The learned potential OrbMol-v2, with a cheap continuum and corrections from DFT, searched the number of bound waters, the donors, the protons' places, the shape and the conformation. The lowest forms were then relaxed in B3LYP-D4 by PySCF, in C-PCM water with SMD's radii, with def2-SVP on H to F, def2-TZVP on heavier atoms (less the main groups' f functions), and diffuse functions on N, chalcogens and halogens. They were ranked by their free energy in ωB97M-V, the main method, less 8 kJ/mol for each bound water, which is our estimate of its gain from outer waters. The lowest was given outer waters, as were any close second and any likely form with one or two more bound waters, which may last only among outer ones. The lowest of those was then taken, by that method and the potential's vibrations, or by DFT's own where those were in doubt. It's used in every method. The model with no outer waters uses the form from which that cluster was begun, which needn't be its own lowest. Except under its clusters, a species is described below as it is with no outer waters.", "outer_waters": "The learned potential searched about 250 arrangements of the outer waters on that form, and B3LYP-D4 relaxed the whole of the likeliest cluster in which the solute keeps its protons and ligands. Its vibrations are from one-sided differences of DFT's forces, less the potential's estimate of their anharmonic error. A solute X has the chemical potential of X(H₂O)₁₂, less that of (H₂O)₁₂ at a twelfth of the liquid's concentration. One minimum so stands for the liquid's many arrangements. Bound waters may come off as it relaxes, which leaves more than 12 outer ones, and those further ones are subtracted at water's own chemical potential. The solute's conformation isn't searched again among the waters, so it may keep an inner hydrogen bond that they would really open. A free ligand, or an ion with only water's ligands, usually has the mean of two or three independent searches. Any CCSD(T) value with outer waters is ωB97M-V's, plus what CCSD(T) changes in the reaction without them, in which each proton is for this counted as H₃O⁺ less H₂O. There is none if a species has another form among the waters.", "free_energies": "All methods share the terms for nuclear motion: a rigid rotor with B3LYP-D4's unscaled harmonic vibrations, from differences of its forces, with Grimme's free-rotor entropy for modes under about 100 cm⁻¹. Small imaginary wavenumbers, which waters' nearly free turns often give, count as real. The terms include the spin's multiplicity and the symmetry number, which for a complex and its clusters is that of its donors on the nearest ideal polyhedron, halved if it's chiral and its ligand isn't. A linear complex has the whole molecule's, if that is larger. Other forms, conformers and orbital degeneracy aren't counted. Solutes are at 1 mol/L, and water is the pure liquid.", "energies": "Final energies are single points by PySCF, in the def2-TZVPD basis with density fitting, in SMD's continuum of water at 25 °C, with SMD18's radii for Br and I and at least 2 Å for each metal. Elements past Kr have def2's scalar-relativistic core potentials, and there is no other relativity, no spin–orbit coupling and no counterpoise correction. The second continuum is C-PCM, with 1.2 times the van der Waals radii (1.32 Å for H, and at least 2.4 Å for metals) and no surface tensions. The values in a vacuum are on the same structures. There most ions with two or more negative charges don't bind their last electrons, which only the basis holds in. CCSD(T) is a composite estimate of its basis limit in a vacuum, with ωB97M-V's solvation energy added: Hartree–Fock in quadruple zeta, MP2's correlation extrapolated from triple and quadruple zeta (both by PySCF), and Psi4's DLPNO-CCSD(T) less its local MP2 in triple zeta, with its normal cut-offs, but for a tight one on pairs and looser ones on triples. The bases are jun-cc-pV(n+d)Z for H, B to F and Al to Cl, cc-pwCVnZ for the d block, and aug-cc-pwCVnZ less its highest diffuse shell for the heavier p block, with core potentials from Cu on. The d block's outer cores and the heavier p block's d shells are correlated, and other cores are frozen. On 14 small reactions of ours, the local approximation was 0.014 eV (0.6% of their mean size) from canonical CCSD(T) on average, and at most 0.04 eV (3%), and bound every complex a little too weakly.", "water": "With outer waters, a water molecule's chemical potential is the step from (H₂O)₁₂ to (H₂O)₁₃, by the means of about 16 searches of each. Without them, it's that of one molecule in the continuum, at 55.34 mol/L.", "properties": "Charges, spins and Wiberg's bond orders are of ωB97M-V's orbitals in SMD, in intrinsic atomic orbitals that are built on the free atoms' Hartree–Fock orbitals. The frontier levels are that calculation's too, where the lowest empty one is often a diffuse state, and the dipole is about the centre of mass.", "tests": "Of 464 species that were searched again with twice the starts, 13 came out over 14 kJ/mol lower with outer waters, which is 2.5 powers of ten in a constant, and 13 as much higher. The largest fall was 25 kJ/mol. Of 925 searches of outer waters on ions that had several, 1 ended over 25 kJ/mol above their middle one, or the lower of two. Such a stray is left out, but wouldn't be noticed in a complex with a ligand, which nearly always has only one. In 189 reactions with no outer waters, ωB97M-V/def2-QZVPPD was 2.9 kJ/mol from the main method on average (4.2% of their free energies' mean size). In 189 reactions with no outer waters, ωB97M-V by Psi4 was 0.9 kJ/mol from the main method on average (1.3% of their free energies' mean size).", "runs": "The runs below include those on rival forms, whose warnings needn't apply to the forms that are used."}, "results": [{"model": "with 12 outer waters", "equation": "[Sn(OH)₆]²⁻ + HF ⇌ [SnF(OH)₅]²⁻ + H₂O", "known_error": "We found too few measured constants of this sort to check it. As a rough guide, this is the check of our binding constants. Against 553 binding constants that were measured, or follow from measured constants, ωB97M-V's values with 12 outer waters were 2.5 powers of ten off on average (50% of their mean size), with a mean error of +1.8.", "scatter": "Independent searches of one solute's outer waters scatter by about 6 kJ/mol, which here is a standard deviation of about 1.3 in the value.", "log₁₀ K of exchange": {"ωB97M-V": 7.2, "PBE0-D3(BJ)": 6.4, "r²SCAN-D4": 5.7, "CCSD(T)": 6.8}, "agreement": "The 4 methods agree in sign, and span 1.5, or 21% of ωB97M-V's value. They share the structures and the model of the water, whose errors aren't in that spread."}, {"model": "with no outer waters", "equation": "[Sn(OH)₆]²⁻ + HF ⇌ [SnF(OH)₅]²⁻ + H₂O", "known_error": "We found too few measured constants of this sort to check it. As a rough guide, this is the check of our binding constants. Against 553 binding constants that were measured, or follow from measured constants, ωB97M-V's values with no outer waters were 9.3 powers of ten off on average (185% of their mean size), with a mean error of +9.3.", "log₁₀ K of exchange": {"ωB97M-V": 11.2, "PBE0-D3(BJ)": 11.1, "r²SCAN-D4": 11.5, "LC-ωPBE-D3(BJ)": 11.7, "CCSD(T)": 10.7}, "agreement": "The 5 methods agree in sign, and span 1.0, or 9% of ωB97M-V's value. They share the structures and the model of the water, whose errors aren't in that spread.", "in_another_continuum": {"ωB97M-V in C-PCM": 12.2}}], "free_energy's_parts_kJ_per_mol": {"ωB97M-V energy in a vacuum": -73.0, "ωB97M-V SMD solvation": 1.2, "B3LYP-D4 nuclear motion, with spin and symmetry": 7.9, "total with no outer waters": -63.9, "ωB97M-V change to the model with outer waters": 22.6, "total with 12 outer waters": -41.3}, "species": [{"species": "[Sn(OH)₆]²⁻", "spin": "singlet", "coordination_number": 6, "shape": "octahedral", "bonds_to_the_centre": [{"donor": "OH", "B3LYP-D4_lengths_Å": [2.088, 2.088, 2.088, 2.101, 2.101, 2.102], "ωB97M-V_bond_orders": [0.5, 0.5, 0.5, 0.49, 0.49, 0.49]}], "ωB97M-V_charges_e": {"Sn": 1.9, "OH, on average": -0.65}, "most_positive_proton": {"on": "O", "ωB97M-V_charge_e": 0.371, "B3LYP-D4_bond_length_Å": 0.969}, "ωB97M-V_levels_eV": {"highest filled": -9.989, "lowest empty": 0.61}, "ωB97M-V_dipole_D": 6.1, "ωB97M-V_SMD_solvation_energy_kJ_per_mol": -931.0, "CCSD_T1_diagnostic": 0.016, "B3LYP-D4_zero_point_energy_kJ_per_mol": 197.1, "B3LYP-D4_symmetric_stretch_of_the_bonds_to_the_centre_cm⁻¹": 502, "symmetry_number": 24, "searched": {"relaxations by the learned potential": 264, "constitutions ranked by DFT": 5, "forms that DFT began to relax": 5}, "its_clusters_with_outer_waters": [{"hydrogen_bonds_given_to_the_outer_waters": 6, "hydrogen_bonds_taken_from_them": 10, "ωB97M-V_charge_on_them_e": -0.72, "B3LYP-D4_bonds_to_the_centre_Å": {"OH": [2.075, 2.079, 2.095, 2.101, 2.102, 2.108]}, "ωB97M-V_chemical_potential_less_that_with_no_outer_waters_kJ_per_mol": -36.4}, {"hydrogen_bonds_given_to_the_outer_waters": 5, "hydrogen_bonds_taken_from_them": 10, "ωB97M-V_charge_on_them_e": -0.75, "B3LYP-D4_bonds_to_the_centre_Å": {"OH": [2.063, 2.078, 2.1, 2.107, 2.107, 2.112]}, "ωB97M-V_chemical_potential_less_that_with_no_outer_waters_kJ_per_mol": -35.8}, {"hydrogen_bonds_given_to_the_outer_waters": 6, "hydrogen_bonds_taken_from_them": 10, "ωB97M-V_charge_on_them_e": -0.72, "B3LYP-D4_bonds_to_the_centre_Å": {"OH": [2.079, 2.08, 2.092, 2.097, 2.098, 2.111]}, "ωB97M-V_chemical_potential_less_that_with_no_outer_waters_kJ_per_mol": -33.5}]}, {"species": "HF", "spin": "singlet", "most_positive_proton": {"on": "F", "ωB97M-V_charge_e": 0.511, "B3LYP-D4_bond_length_Å": 0.936}, "ωB97M-V_most_negative_donor's_charge_e": -0.51, "ωB97M-V_levels_eV": {"highest filled": -14.327, "lowest empty": 2.126}, "ωB97M-V_dipole_D": 2.17, "ωB97M-V_SMD_solvation_energy_kJ_per_mol": -17.9, "CCSD_T1_diagnostic": 0.01, "B3LYP-D4_zero_point_energy_kJ_per_mol": 23.4, "symmetry_number": 1, "searched": {"relaxations by the learned potential": 88, "constitutions ranked by DFT": 1, "forms that DFT began to relax": 1}, "its_clusters_with_outer_waters": [{"hydrogen_bonds_given_to_the_outer_waters": 1, "hydrogen_bonds_taken_from_them": 2, "ωB97M-V_charge_on_them_e": 0.17, "ωB97M-V_chemical_potential_less_that_with_no_outer_waters_kJ_per_mol": -12.1}, {"hydrogen_bonds_given_to_the_outer_waters": 1, "hydrogen_bonds_taken_from_them": 1, "ωB97M-V_charge_on_them_e": 0.16, "ωB97M-V_chemical_potential_less_that_with_no_outer_waters_kJ_per_mol": -9.1}, {"hydrogen_bonds_given_to_the_outer_waters": 1, "hydrogen_bonds_taken_from_them": 2, "ωB97M-V_charge_on_them_e": 0.17, "ωB97M-V_chemical_potential_less_that_with_no_outer_waters_kJ_per_mol": -8.6}]}, {"species": "[SnF(OH)₅]²⁻", "spin": "singlet", "coordination_number": 6, "shape": "octahedral", "opposite_each_other": ["F and OH", "OH and OH", "OH and OH"], "bonds_to_the_centre": [{"donor": "F", "B3LYP-D4_lengths_Å": [2.076], "ωB97M-V_bond_orders": [0.39]}, {"donor": "OH", "B3LYP-D4_lengths_Å": [2.073, 2.08, 2.083, 2.087, 2.087], "ωB97M-V_bond_orders": [0.52, 0.52, 0.5, 0.51, 0.51]}], "ωB97M-V_charges_e": {"Sn": 1.94, "F": -0.73, "OH, on average": -0.64}, "most_positive_proton": {"on": "O", "ωB97M-V_charge_e": 0.375, "B3LYP-D4_bond_length_Å": 0.969}, "ωB97M-V_levels_eV": {"highest filled": -10.017, "lowest empty": 0.597}, "ωB97M-V_dipole_D": 4.39, "ωB97M-V_SMD_solvation_energy_kJ_per_mol": -916.9, "CCSD_T1_diagnostic": 0.0157, "B3LYP-D4_zero_point_energy_kJ_per_mol": 169.4, "symmetry_number": 4, "searched": {"relaxations by the learned potential": 264, "constitutions ranked by DFT": 5, "forms that DFT began to relax": 5}, "B3LYP-D4_harmonic_wavenumbers_cm⁻¹": "130 141 146 164 178 189 191 199 203 207 229 232 237 254 388 408 460 480 486 510 772 774 781 787 790 3796 3797 3798 3799 3803", "B3LYP-D4_atoms_Å": "Sn 0.000 0.000 0.000; F -1.426 1.252 0.842; O 1.398 -1.290 -0.848; O 1.392 1.550 0.123; O 0.554 -0.584 1.910; O -1.398 -1.541 -0.021; O -0.680 0.705 -1.843; H -1.881 -1.509 -0.860; H 1.320 2.092 -0.678; H -0.180 0.259 -2.544; H 2.244 -0.825 -0.929; H 0.034 -0.089 2.561", "its_clusters_with_outer_waters": [{"hydrogen_bonds_given_to_the_outer_waters": 4, "hydrogen_bonds_taken_from_them": 10, "ωB97M-V_charge_on_them_e": -0.71, "B3LYP-D4_bonds_to_the_centre_Å": {"F": [2.064], "OH": [2.048, 2.085, 2.088, 2.089, 2.099]}, "ωB97M-V_chemical_potential_less_that_with_no_outer_waters_kJ_per_mol": -31.6}], "the_first_cluster's_B3LYP-D4_atoms_Å": "Sn 0.000 0.000 0.000; F -1.437 0.998 1.095; O 1.362 -1.040 -1.188; O 1.447 1.290 0.779; O 0.295 -1.259 1.588; O -1.520 -1.206 -0.772; O -0.332 1.381 -1.545; H -1.283 -1.438 -1.691; H 1.307 2.189 0.427; H 0.054 1.037 -2.365; H 2.238 -0.617 -1.150; H 0.042 -0.849 2.441; O -2.205 3.523 0.598; H -2.560 3.293 -0.290; H -1.910 2.641 0.919; O 0.423 3.791 -0.584; H 0.212 2.961 -1.084; H -0.402 3.924 -0.072; O 3.906 -2.320 1.202; H 4.759 -2.760 1.073; H 3.265 -2.833 0.645; O -0.016 -3.889 1.474; H -0.878 -3.959 1.009; H 0.091 -2.900 1.583; O -2.847 2.331 -1.880; H -3.373 1.553 -1.589; H -1.915 1.991 -1.828; O 2.025 -3.533 -0.387; H 1.737 -2.642 -0.721; H 1.306 -3.792 0.236; O -0.240 -0.073 4.143; H 0.519 0.542 3.977; H 0.073 -0.676 4.834; O -2.456 -3.549 0.135; H -2.113 -2.672 -0.198; H -2.627 -4.070 -0.663; O 1.774 1.605 3.390; H 2.653 1.254 3.598; H 1.670 1.478 2.400; O -0.093 -1.754 -3.323; H 0.573 -1.514 -2.625; H 0.019 -2.706 -3.458; O -3.954 -0.066 -0.916; H -3.059 -0.508 -0.866; H -4.457 -0.591 -1.556; O 3.860 0.238 0.004; H 3.891 -0.634 0.457; H 3.033 0.669 0.335"}], "run_times": ["a search by a learned potential (OrbMol-v2, with a cheap continuum), with single points by B3LYP-D4 in C-PCM water in PySCF, 4 runs (2 to 13 atoms): 18 to 76 s each on 8 vCPUs (AMD EPYC).", "relaxation of the likeliest forms by B3LYP-D4 in C-PCM water, in PySCF, 2 runs (12 to 13 atoms): 133 to 187 s each on 8 vCPUs (AMD EPYC).", "a search by a learned potential (OrbMol-v2, with a cheap continuum), with single points and forces by B3LYP-D4 in C-PCM water in PySCF, 2 runs (12 to 13 atoms): 85 to 128 s each on 8 vCPUs (AMD EPYC).", "relaxation of the likeliest forms by B3LYP-D4 in C-PCM water, in PySCF, 2 runs (2 to 3 atoms): 16 to 17 s each on 4 vCPUs (AMD EPYC).", "vibrations by B3LYP-D4 in C-PCM water, in PySCF, 3 runs (2 to 12 atoms): 5 to 316 s each on 4 vCPUs (AMD EPYC).", "def2-TZVPD single points in PySCF, in four functionals in SMD water, and in ωB97M-V also in C-PCM and a vacuum, 7 runs (2 to 13 atoms): 9 to 225 s each on 4 vCPUs (AMD EPYC, Intel Xeon).", "vibrations by B3LYP-D4 in C-PCM water, in PySCF (13 atoms): 118 s on 16 vCPUs (AMD EPYC).", "a search of outer waters by a learned potential (OrbMol-v2, with a cheap continuum), 7 runs (38 to 49 atoms): 374 to 916 s each on 32 vCPUs (AMD EPYC, Intel Xeon).", "relaxation with outer waters by B3LYP-D4 in C-PCM water, in PySCF, 7 runs (38 to 49 atoms): 313 to 855 s each on 16 vCPUs (AMD EPYC, Intel Xeon).", "vibrations with outer waters by B3LYP-D4 in C-PCM water, in PySCF, 11 runs (38 to 49 atoms): 856 to 1,436 s each on 32 vCPUs (AMD EPYC, Intel Xeon).", "def2-TZVPD single points in PySCF, in three functionals in SMD water, 4 runs (48 to 49 atoms): 836 to 867 s each on 16 vCPUs (AMD EPYC, Intel Xeon).", "def2-TZVPD single points in PySCF, in three functionals in SMD water, 3 runs (38 atoms): 551 to 857 s each on 8 vCPUs (AMD EPYC, Intel Xeon)."]}